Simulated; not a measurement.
{"formula": "Sc4Se3S2", "space_group": "C2/m", "property": "Bader charges", "method": {"name": "r²SCAN, with Bader's analysis of the density", "program": "our DFT code", "known_error": "In our tests on over 100 crystals, our DFT code's and VASP's mean charges of an element differed by 0.01 e in the median, and by about 0.3 e at most, in perchlorates, where our DFT code's match a calculation with all the electrons."}, "notes": ["Sites are numbered by element in the order of the structure's list, and are given only where an element's atoms differ by 0.05 e or more.", "A Bader charge is not an oxidation state: in a salt it's usually smaller, and in an alloy it also counts how the atoms share the space.", "Our own script averages the atoms' charges, and gives any maximum of the density on a bond between two like atoms of a non-metal or metalloid to those atoms.", "Electrons between the atoms, as in an electride, count as an atom's unless the density has a maximum there."], "structure": {"cell": {"a": 12.704, "b": 3.807, "c": 9.387, "beta": 121.43}, "sites": [["Sc", "4i", 0.2068, 0, 0.3174], ["Sc", "4i", 0.4061, 0, 0.1097], ["Se", "2a", 0, 0, 0], ["Se", "4i", 0.196, 0, 0.7941], ["S", "4i", 0.3929, 0, 0.6085]], "relaxed_in": "r²SCAN", "starting_structure": "a calculated one from the Alexandria database"}, "values": {"mean_charges_e": {"Sc": 1.72, "Se": -1.4, "S": -1.34}, "charges_of_unlike_sites_e": {"Sc1": 1.75, "Sc2": 1.69, "Se1": -1.48, "Se2": -1.36}, "mean_basin_volumes_Å3": {"Sc": 10.9, "Se": 30.6, "S": 29.2}}, "ground_state": {"method": "r²SCAN", "program": "our DFT code", "energy_above_hull_meV_per_atom": 37, "magnetic_order": "none"}, "run_times": {"this_property": ["Our DFT code, r²SCAN single point with Bader charges (9 atoms, 480 k-points): 11 s on 16 vCPUs (AMD EPYC)."]}}